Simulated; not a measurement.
{"title": "Selective deposition: binding and first reactions of AlEt₃ [triethylaluminium] on bare W(110)", "notation": "A star marks what is bound to the surface. Et is ethyl.", "series": [{"series": "Selective deposition: AlEt₃ [triethylaluminium] on each surface", "what_changes": "the surface"}, {"series": "Selective deposition: each precursor on bare W(110)", "what_changes": "the precursor"}], "method": {"slab": "The slab was cut from the bulk crystal, with 4 atomic layers. The lowest 2 are held at the bulk's places. For this record DFT relaxed all but the 32 held atoms of the slab's 64 (W₆₄), in a periodic cell of 10.95 by 10.95 Å at 109° (1.13 nm²) that is 27.5 Å high.", "dft": "Plane-wave PAW DFT, with a cutoff of 510 eV (around which the plane waves fade out), a 3×3 mesh of k-points centred on Γ, Gaussian smearing of 0.2 eV and a dipole correction. Each gas is one molecule in a box, at the same cutoff. Structures were converged on r²SCAN+rVV10's own forces, to 0.03 eV/Å unless a doubt says otherwise, by our optimiser, in which a learned potential only chooses the next point. Each energy is then a single point with a search for lower electronic states, magnetic ones included. The values in optB88-vdW, rev-vdW-DF2 and RPBE are such single points on r²SCAN+rVV10's structures, and not those methods' own minima or saddles. RPBE has no dispersion term, so can put a state that dispersion binds, as it does a large adsorbed molecule, far too high.", "search_for_poses": "Poses of the whole molecule were proposed by the learned potential PET-MAD-S 1.6.0 and another learned potential, from 240 starts and by brief heating. DFT relaxed 5 of the lowest. The bound state is the lowest that stayed whole, of those and of the reactions' own starts, and a lower one may exist.", "search_for_reactions": "The sorts of reaction were chosen by rule, from the molecule's groups and the face's sites. Each was searched with the potential PET-MAD (PET-MAD-S 1.6, learned from r²SCAN without spin), with D3(BJ) added, from many docked starts at a few sites of each kind and from the lowest poses, by climbing from half-made bonds and by driving them. DFT followed the likeliest paths of the likeliest sorts, going by their tops and by how firmly their products are held. A product is its own path's, and a lower one may lie at another site. A saddle has a negative curvature in DFT, and was followed down on both sides. No barrier was searched for between the gas, the bound state and a path's own start. A lower path, or another reaction altogether, may exist.", "warnings": "The optimiser's points go through the program's interface for dynamics, which can warn of a trajectory's energy whenever the search jumps to an unrelated structure. A real change of electronic state at a given structure shows against its single point, and is then listed as a doubt.", "states": "All of these are r²SCAN+rVV10's, unless a key names another method. An atom's number is its place in the cell, and a bonded neighbour is any atom within about 1.3 times the sum of the covalent radii, which at a saddle can be a mere contact. Energies count from the surface before the step, with any arriving gas far away. An imaginary wavenumber is from DFT's curvature along a direction that the optimiser's model gave, so its size is a lower limit. Where a molecule has no bound empty level, its LUMO is a state of its box. A d band's centre is taken from 10 eV below the Fermi level to 5 eV above. The dipole is the whole cell's, and is positive where its positive end is on top. Positions are those of the molecule and the atoms that hold it, with the vacuum along +z."}, "known_errors": ["This method's transition states missed our check against measurements: r²SCAN+rVV10 put 18 of 19, mostly of small molecules on silicon and metals, lower against the gas than experiments do, and was off by 0.38 eV on average (76% of their mean size, or 3.7 decades in a rate at 250 °C), and rev-vdW-DF2 by 0.30 eV (59%). A second check judged r²SCAN+rVV10's mean errors by pass marks that we fixed beforehand. Its measurements are mostly of small molecules, and its desorptions mostly of weakly bound ones, near 200 K. The 55 free-energy barriers to desorption from metals were 22% off, mostly too high, which passes, but is no better than guessing one value for all (rev-vdW-DF2 was 30% off, mostly too low, and misses). Without Au and Ag r²SCAN+rVV10's error is 32%, which would miss. The 31 on bare oxides and graphite were 18% off, which passes (rev-vdW-DF2 was 29% off, and misses). The 20 prefactors of desorption were 1.5 decades off, mostly too high, which only just passes, but is no better than guessing one value for all. The 16 free-energy barriers to a first reaction on metals were 26% off, mostly too low, which misses (rev-vdW-DF2 was 26% off, mostly too low, and misses). The 14 free-energy barriers to a layer's decomposition on metals were 51% off, mostly too high, which misses, and is no better than guessing one value for all (rev-vdW-DF2 was 50% off, and misses). The worst was four times too high, in a perfect layer that left its fragments no free site, and 3 more layers gave no value. The 10 chances that a precursor reacts at a collision were 4.2 decades off, too high in 8, which misses, and is no better than guessing one value for all (rev-vdW-DF2 was 4.0 decades off, too high in 8, and misses). About half of those references are our estimates from the dose that saturates a face, whereas the calculation is for its best site. The 12 chances that H₂ or CH₄ reacts at a collision with a metal were 1.6 decades off, too high in 12, which passes (rev-vdW-DF2 was 1.0 decades off, too high in 10, and passes). The 43 full layers' densities were 27% off, which misses. On metals the outcome was right for 42 of 43 molecules that react on heating, and 18 of 27 that leave whole, which misses. Another 5 of its slowest cases hadn't ended. No rate was checked for a precursor of Mo, Ru or Hf, on a native oxide, or for any precursor on a layer.", "In r²SCAN+rVV10, 39 bound states moved by 0.02 eV on average (1% of the binding), and by 0.2 eV at most. The tops of 34 fastest reactions moved by 0.11 eV (11% of the barrier): four were lower by 0.1 to 0.5 eV, and three were higher, the worst by 0.8 and 1.2 eV. Once a slower reaction's top fell by 0.5 eV, which made it the fastest. Both searches share their potentials and their rules for sites, so they can miss the same path.", "Outside the rates, energies are electronic ones, extrapolated to no smearing, with no zero-point, thermal or entropy terms and no spin–orbit coupling. They hold for this slab and coverage, and the slab's size wasn't varied for this case.", "The face is one ideal slab, without steps, defects or impurities other than any that its description names, and it carries one such molecule in each cell.", "These are calculated steps on ideal slabs, and no forecast of whether or where a film grows, even where the methods agree. A rule that we built on such steps called 22 of 50 published cases of selective deposition rightly (44%), where always saying “no selectivity” gets 25."], "binding": {"value": {"quantity": "adsorption energy, which is negative where it binds. With its sign turned it's the barrier to desorption, if none lies in the way of adsorption", "eV": {"r²SCAN+rVV10": -2.74, "optB88-vdW": -2.13, "rev-vdW-DF2": -2.25, "RPBE": -0.39}, "agreement": "The slab's 3 methods with dispersion agree on the sign, and span 0.61 eV, or 22% of r²SCAN+rVV10's value. RPBE, without dispersion, has the same sign as r²SCAN+rVV10."}, "relaxed_poses_above_the_lowest_in_r²SCAN+rVV10_eV": "0.00 (it reacted), 0.30 (it reacted), 0.31 (it reacted), 0.91, 0.92. These are the relaxations' own energies, before any search for a lower magnetic state.", "held_by": "3 bonds between its Al and the face's W and 2 bonds between its C and the face's W", "shortest_distances_Å": {"its Al to the face's W": 2.63, "its C to the face's W": 2.44}, "its_most_stretched_bond": "Al–C, by 10%", "states": {"the surface alone": {"bonded_neighbours_Å": {"W51": "10 W at 2.68 to 3.16", "W52": "10 W at 2.68 to 3.16"}, "bader_charges_e": {"W51": -0.06, "W52": -0.06}, "work_function_eV": 4.99, "d_band_centres_from_the_fermi_level_eV": {"W51": -0.2, "W52": -0.2}, "dipole_e_Å": 0.06}, "the free molecule": {"bonded_neighbours_Å": {"Al65": "C81 1.96, C67 1.96, C74 1.96"}, "bader_charges_e": {"Al65": 2.32}, "homo_lumo_gap_eV": {"r²SCAN+rVV10": 5.07}}, "the bound molecule": {"bonded_neighbours_Å": {"W51": "C67 2.44, Al65 2.63, 10 W at 2.73 to 3.20", "W52": "H85 2.15, C81 2.65, Al65 2.69, 10 W at 2.72 to 3.26", "Al65": "H72 1.97, C74 1.99, C81 2.00, C67 2.16, W51 2.63, W52 2.69, W63 2.71"}, "bader_charges_e": {"W51": -0.11, "W52": 0.02, "Al65": 2.25, "sum over the atoms from the gas": 0.04}, "work_function_eV": 3.89, "dipole_e_Å": 0.75}}, "vibrations": {"method": "r²SCAN+rVV10, harmonic, with imaginary wavenumbers written as negative", "moving_atoms": "C6H15Al", "zero_point_energy_less_the_reactants_eV": -0.05, "wavenumbers_per_cm": [3067, 3063, 3061, 3043, 3035, 3005, 2999, 2994, 2981, 2980, 2968, 2754, 2738, 2656, 2525, 1497, 1488, 1478, 1472, 1471, 1431, 1411, 1393, 1390, 1386, 1374, 1354, 1250, 1232, 1219, 1205, 1189, 1184, 1021, 1006, 996, 982, 978, 976, 910, 898, 873, 603, 563, 523, 498, 483, 407, 332, 327, 293, 267, 249, 226, 201, 190, 185, 171, 154, 142, 137, 100, 94, 82, 63, 54]}, "positions_Å": "W51 5.51 -0.02 12.72; W52 4.58 2.63 12.72; W63 2.70 -0.04 12.71; Al65 4.17 0.93 14.77; C66 5.82 -1.78 15.52; C67 5.90 -0.31 15.11; H68 6.19 -1.95 16.53; H69 4.82 -2.19 15.44; H70 6.50 -2.41 14.90; H71 6.94 0.03 15.10; H72 5.55 0.26 16.01; C73 1.65 1.00 16.27; C74 2.53 0.03 15.48; H75 1.35 1.86 15.67; H76 0.73 0.52 16.62; H77 2.17 1.38 17.15; H78 2.88 -0.81 16.09; H79 1.87 -0.50 14.75; C80 5.92 2.97 16.11; C81 4.59 2.80 15.36; H82 5.91 2.43 17.06; H83 6.77 2.59 15.53; H84 6.13 4.02 16.33; H85 4.54 3.65 14.61; H86 3.73 3.06 15.98"}, "reactions": [{"sort": "scission of one of its C–H bonds", "equation": "AlEt₃ → C₆H₁₄Al* + H*, by C–H scission", "reacting_bonds": {"where_the_path's_search_began": "at a C bonded to one Al, one C and two H, over one W atom", "bonds_to_break": ["C67–H71"], "pairs_that_the_search_drew_together": ["H71–W52", "C67–W52"]}, "outcome": "One saddle was found on the path. DFT relaxed another start to a lower form of the product than the path's end, and that gives the reaction energy. No way to it was joined.", "doubts": ["Some of these results are doubtful; see the notes after them."], "values": [{"quantity": "barrier, from the bound molecule to the highest saddle", "eV": {"r²SCAN+rVV10": 0.36, "optB88-vdW": 0.39, "rev-vdW-DF2": 0.34, "RPBE": 0.38}, "agreement": "The slab's 3 methods with dispersion span 0.05 eV, or 14% of r²SCAN+rVV10's value."}, {"quantity": "energy of the highest saddle, from the reactants apart", "eV": {"r²SCAN+rVV10": -2.38, "optB88-vdW": -1.74, "rev-vdW-DF2": -1.91, "RPBE": 0.0}, "agreement": "The slab's 3 methods with dispersion agree on the sign, and span 0.64 eV, or 27% of r²SCAN+rVV10's value."}, {"quantity": "reaction energy with all the products on the surface, from the reactants apart", "eV": {"r²SCAN+rVV10": -3.72, "optB88-vdW": -2.92, "rev-vdW-DF2": -3.15, "RPBE": -1.35}, "agreement": "The slab's 3 methods with dispersion agree on the sign, and span 0.80 eV, or 22% of r²SCAN+rVV10's value. RPBE, without dispersion, has the same sign as r²SCAN+rVV10."}], "notes": ["In the potential, 2 of the 36 paths that were found reached the product with no saddle."], "states": [{"state": "the path's start", "is": "a minimum", "energy_eV": -2.72, "lengths_Å": {"C67–H71": 1.15, "H71–W52": 2.07, "C67–W52": 2.56}, "bonded_neighbours_Å": {"W52": "H71 2.07, C67 2.56, Al65 2.69, 10 W at 2.74 to 3.19", "C67": "H72 1.10, H71 1.15, C66 1.53, Al65 2.02, W52 2.56", "H71": "C67 1.15, W52 2.07"}, "bader_charges_e": {"W52": -0.1, "C67": -0.72, "H71": -0.07, "sum over the atoms from the gas": -0.05}, "work_function_eV": 4.02, "dipole_e_Å": 0.67, "other_bonds_since_the_reactants": "W51–Al65, W51–C81, W51–H85, W52–Al65, W56–Al65, W56–C74 and W56–H79 formed"}, {"state": "the saddle", "is": "a saddle", "energy_eV": -2.38, "lengths_Å": {"C67–H71": 1.61, "H71–W52": 1.84, "C67–W52": 2.31}, "imaginary_wavenumber_per_cm": 837, "bonded_neighbours_Å": {"W52": "H71 1.84, C67 2.31, Al65 2.67, 10 W at 2.74 to 3.20", "C67": "H72 1.09, C66 1.52, Al65 2.01, W52 2.31", "H71": "W52 1.84, W64 2.12"}, "bader_charges_e": {"W52": 0.11, "C67": -0.84, "H71": -0.27, "sum over the atoms from the gas": -0.39}, "work_function_eV": 4.03, "dipole_e_Å": 0.66, "other_bonds_since_the_reactants": "W51–Al65, W51–C81, W51–H85, W52–Al65, W56–Al65, W56–C74, W56–H79 and W64–H71 formed"}, {"state": "the path's end", "is": "a minimum", "energy_eV": -3.3, "lengths_Å": {"C67–H71": 2.56, "H71–W52": 3.14, "C67–W52": 2.15}, "bonded_neighbours_Å": {"W52": "C67 2.15, Al65 2.61, 10 W at 2.67 to 3.20", "C67": "H72 1.10, C66 1.53, W52 2.15, Al65 2.18", "H71": "W61 1.85, W64 2.02, W49 2.08"}, "bader_charges_e": {"W52": 0.04, "C67": -0.94, "H71": -0.49, "sum over the atoms from the gas": -0.75}, "work_function_eV": 4.01, "dipole_e_Å": 0.67, "other_bonds_since_the_reactants": "W49–H71, W51–Al65, W51–C81, W51–H85, W52–Al65, W56–Al65, W61–H71 and W64–H71 formed"}, {"state": "the products together on the surface", "bonded_neighbours_Å": {"W52": "C67 2.26, Al65 2.59, 10 W at 2.68 to 3.15", "C67": "H72 1.14, C66 1.53, W64 2.24, W52 2.26, W63 2.43, Al65 2.28", "H71": "W61 1.88, W49 1.92"}, "bader_charges_e": {"W52": -0.22, "C67": -0.98, "H71": -0.49}, "work_function_eV": 4.15, "dipole_e_Å": 0.58}], "positions_Å": {"the saddle": "W51 5.45 -0.04 12.74; W52 4.54 2.61 12.76; W56 7.33 2.61 12.73; W64 1.79 2.58 12.64; Al65 5.87 1.64 14.87; C66 4.36 4.11 15.79; C67 4.24 2.80 15.05; H68 3.53 4.80 15.56; H69 4.33 3.95 16.88; H70 5.28 4.64 15.54; H71 3.30 3.39 13.88; H72 3.43 2.18 15.46; C73 8.49 1.45 16.14; C74 7.62 2.46 15.38; H75 8.68 0.55 15.55; H76 9.47 1.87 16.41; H77 8.00 1.13 17.07; H78 7.38 3.33 16.00; H79 8.30 2.95 14.62; C80 4.20 -0.53 16.07; C81 5.50 -0.28 15.31; H82 4.20 -0.02 17.03; H83 3.33 -0.16 15.51; H84 4.02 -1.59 16.25; H85 5.57 -1.12 14.53; H86 6.38 -0.55 15.91", "the products together on the surface": "W49 3.67 5.17 12.65; W51 5.54 -0.08 12.79; W52 4.57 2.57 12.65; W56 7.28 2.57 12.67; W61 0.90 5.19 12.63; W63 2.75 0.00 12.66; W64 1.82 2.55 12.74; Al65 5.41 1.73 14.96; C66 2.26 2.38 15.26; C67 3.24 1.73 14.28; H68 1.28 2.75 14.78; H69 1.88 1.66 15.99; H70 2.67 3.26 15.75; H71 2.24 4.49 13.75; H72 3.26 0.62 14.56; C73 7.27 2.82 16.94; C74 5.77 2.64 16.66; H75 7.76 3.40 16.16; H76 7.46 3.32 17.89; H77 7.79 1.85 16.98; H78 5.30 2.10 17.48; H79 5.29 3.63 16.62; C80 4.57 -0.87 16.19; C81 5.64 -0.29 15.26; H82 4.13 -0.11 16.84; H83 3.76 -1.32 15.61; H84 4.99 -1.65 16.83; H85 6.01 -1.13 14.61; H86 6.57 -0.08 15.83"}, "notes_on_the_results": {"doubts": ["Another proposed path, which might be lower, came to nothing in DFT. It reacted in another way first."]}}, {"sort": "scission of its Al–Et bond", "equation": "AlEt₃ → AlEt₂* + Et*", "reacting_bonds": {"where_the_path's_search_began": "over one W atom", "bonds_to_break": ["Al65–C81"], "pairs_that_the_search_drew_together": ["Al65–W62", "C81–W62"]}, "outcome": "Two saddles were found on the path.", "doubts": ["Some of these results are doubtful; see the notes after them."], "values": [{"quantity": "barrier, from the bound molecule to the highest saddle", "eV": {"r²SCAN+rVV10": 0.02, "optB88-vdW": -0.03, "rev-vdW-DF2": -0.01, "RPBE": -0.08}, "agreement": "The slab's 3 methods with dispersion lie on both sides of zero, and span 0.05 eV."}, {"quantity": "energy of the highest saddle, from the reactants apart", "eV": {"r²SCAN+rVV10": -2.72, "optB88-vdW": -2.15, "rev-vdW-DF2": -2.26, "RPBE": -0.47}, "agreement": "The slab's 3 methods with dispersion agree on the sign, and span 0.57 eV, or 21% of r²SCAN+rVV10's value. RPBE, without dispersion, has the same sign as r²SCAN+rVV10."}, {"quantity": "largest rise to a saddle on the path itself, between the two states that give it in r²SCAN+rVV10", "definition": "The energy of saddle 2 less that of intermediate 2. It's the path's largest rise from a minimum to a later saddle.", "eV": {"r²SCAN+rVV10": 0.16, "optB88-vdW": 0.08, "rev-vdW-DF2": 0.12, "RPBE": 0.06}, "agreement": "The slab's 3 methods with dispersion span 0.08 eV, or 50% of r²SCAN+rVV10's value."}, {"quantity": "reaction energy with all the products on the surface, from the reactants apart", "eV": {"r²SCAN+rVV10": -3.36, "optB88-vdW": -2.59, "rev-vdW-DF2": -2.83, "RPBE": -1.11}, "agreement": "The slab's 3 methods with dispersion agree on the sign, and span 0.77 eV, or 23% of r²SCAN+rVV10's value. RPBE, without dispersion, has the same sign as r²SCAN+rVV10."}], "notes": ["Where two minima follow each other on the path, the saddle between them wasn't located. They can differ in conformation or in bonding.", "In the potential, 6 of the 21 paths that were found reached the product with no saddle."], "states": [{"state": "saddle 1", "is": "a saddle", "energy_eV": -2.72, "lengths_Å": {"Al65–C81": 2.21, "Al65–W62": 2.66, "C81–W62": 2.4}, "imaginary_wavenumber_per_cm": 48, "bonded_neighbours_Å": {"W62": "C81 2.40, Al65 2.66, 10 W at 2.73 to 3.20", "Al65": "H85 1.98, C67 1.99, C74 2.02, C81 2.21, W62 2.66, W58 2.71, W63 2.74", "C81": "H86 1.10, H85 1.12, C80 1.52, Al65 2.21, W62 2.40"}, "bader_charges_e": {"W62": -0.09, "Al65": 2.2, "C81": -0.54, "sum over the atoms from the gas": 0.05}, "work_function_eV": 4.01, "dipole_e_Å": 0.67, "other_bonds_since_the_reactants": "W58–Al65, W58–C74, W58–H78, W63–Al65 and Al65–H85 formed"}, {"state": "the path's end", "is": "a minimum", "energy_eV": -3.36, "lengths_Å": {"Al65–C81": 3.79, "Al65–W62": 2.97, "C81–W62": 2.31}, "bonded_neighbours_Å": {"W62": "H85 2.03, C81 2.31, 10 W at 2.69 to 3.20, Al65 2.97", "Al65": "C67 1.98, C74 2.08, W58 2.65, W63 2.65, W62 2.97, W59 3.10", "C81": "H86 1.14, H85 1.15, C80 1.52, W62 2.31, W50 2.32, W61 2.38"}, "bader_charges_e": {"W62": 0.12, "Al65": 1.82, "C81": -0.55, "sum over the atoms from the gas": -0.23}, "work_function_eV": 4.03, "dipole_e_Å": 0.66, "other_bonds_since_the_reactants": "W50–C80, W50–C81, W50–H82, W58–Al65, W58–C74, W59–Al65, W61–C81, W61–H86 and 2 more formed"}], "notes_on_the_results": {"doubts": ["Another proposed path, which might be lower, came to nothing in DFT. The path has a hump, at which no saddle was found.", "At saddle 1 none of the step's own bonds is clearly forming or breaking: each is either well beyond a bond's length or little changed by the unstable mode, in which H71 moves most. So it's either a very loose saddle or that of another motion on the way, such as a group's turning. Values that rest on it are this path's, and a better path may lie lower.", "At saddle 2 none of the step's own bonds is clearly forming or breaking: each is either well beyond a bond's length or little changed by the unstable mode, in which H84 moves most. So it's either a very loose saddle or that of another motion on the way, such as a group's turning. Values that rest on it are this path's, and a better path may lie lower."]}}], "rates": {"about": "Rates are by transition-state theory, from each named method's energies on r²SCAN+rVV10's structures, with a value for each temperature. The spread is the range of the methods' logarithms. rev-vdW-DF2 and optB88-vdW are close kin, so their agreement shows little. Gases are ideal, with their translation, rigid rotation, symmetry number and spin. Calculated vibrations are r²SCAN+rVV10's harmonic ones, of the whole molecule and of the surface's light atoms that it engages. A small imaginary one counts as real, and any under 50 cm⁻¹ is raised to that. Estimated vibrations come from a rule of ours, which turns a gas's rigid motions into soft vibrations and is fitted to calculated ones, so their prefactors are only typical ones. On 919 calculated states, most of them outside that fit, it misses the free energy's thermal part by 12% on average (about 13-fold in a rate at 280 °C), and by far more with bulky ligands, so it's shifted to match a like calculated state where there is one. Every site is taken to cover 0.2 nm², to match the calculated one, to ignore its neighbours and to trap each molecule that strikes it while it's empty. Desorption follows from that by detailed balance. “At once” marks a constant over kT/h, about 10¹³ s⁻¹, where this theory fails and no spread is given. A reaction's rate is how fast an unreacted site is converted for good, if that were its only reaction. A product can fall back until its by-product leaves, or until a further step uses it up, which is assumed to take a second. Only the time that a site spends unreacted is counted, so a rate can exceed that step's. An H atom that splits off an arriving molecule on a metal is assumed not to return. The rate includes the wait for a molecule, so it can't exceed the collisions, and methods that all reach that limit may still differ on the barrier. Tunnelling, other conformers and a weakly bound molecule's free gliding are left out, so the spread isn't the whole error. These are single steps on an ideal face, and not rates of growth.", "celsius": [150, 250, 350, 450], "gas_pressure_Pa": 10, "log10_collisions_with_a_site_per_second": [4.4, 4.3, 4.3, 4.3], "the_whole_molecule": {"vibrations": "calculated", "entropy_of_adsorption_J_per_mol_K_at_250_C_and_1_bar": -229, "desorption": {"log10_prefactor_per_second_at_250_C": 20.1, "arrhenius_activation_energy_eV_at_250_C": {"r²SCAN+rVV10": 2.74, "rev-vdW-DF2": 2.26, "optB88-vdW": 2.13}, "log10_rate_constant_per_second": {"r²SCAN+rVV10": [-12.6, -6.3, -2.1, 0.9], "rev-vdW-DF2": [-6.8, -1.6, 1.8, 4.3], "optB88-vdW": [-5.3, -0.4, 2.8, 5.2], "spread": [7.3, 5.9, 4.9, 4.3]}}, "log10_share_of_sites_taken_if_it_did_not_react": {"r²SCAN+rVV10": [0.0, 0.0, 0.0, 0.0], "rev-vdW-DF2": [0.0, 0.0, 0.0, -0.3], "optB88-vdW": [0.0, 0.0, 0.0, -1.0], "spread": [0.0, 0.0, 0.0, 1.0]}}, "reactions": [{"equation": "AlEt₃ → C₆H₁₄Al* + H*, by C–H scission", "vibrations": "calculated and estimated", "over_its_transition_state_from_the_bound_molecule": {"log10_prefactor_per_second_at_250_C": 12.7, "arrhenius_activation_energy_eV_at_250_C": {"r²SCAN+rVV10": 0.32, "rev-vdW-DF2": 0.3, "optB88-vdW": 0.35}, "log10_rate_constant_per_second": {"r²SCAN+rVV10": [8.9, 9.6, 10.1, 10.5], "rev-vdW-DF2": [9.2, 9.8, 10.3, 10.6], "optB88-vdW": [8.6, 9.4, 9.9, 10.3], "spread": [0.6, 0.4, 0.4, 0.3]}}, "log10_reverse_rate_constant_per_second": {"r²SCAN+rVV10": [-4.5, -1.3, 0.9, 2.5], "rev-vdW-DF2": [-3.2, -0.2, 1.8, 3.3], "optB88-vdW": [-2.6, 0.3, 2.2, 3.6], "spread": [1.9, 1.6, 1.3, 1.1]}, "log10_chance_that_a_colliding_molecule_reacts_before_it_leaves": {"r²SCAN+rVV10": [0.0, 0.0, 0.0, 0.0], "rev-vdW-DF2": [0.0, 0.0, 0.0, 0.0], "optB88-vdW": [0.0, 0.0, 0.0, 0.0], "spread": [0.0, 0.0, 0.0, 0.0]}, "log10_rate_per_site_per_second_if_it_were_the_only_reaction": {"r²SCAN+rVV10": [4.4, 4.3, 4.3, 4.3], "rev-vdW-DF2": [4.4, 4.3, 4.3, 4.3], "optB88-vdW": [4.4, 4.3, 4.3, 4.3], "spread": [0.0, 0.0, 0.0, 0.0]}}, {"equation": "AlEt₃ → AlEt₂* + Et*", "vibrations": "calculated", "over_its_transition_state_from_the_bound_molecule": {"log10_prefactor_per_second_at_250_C": 12.7, "log10_rate_constant_per_second": {"r²SCAN+rVV10": [12.3, 12.4, 12.4, 12.5], "rev-vdW-DF2": [12.6, 12.7, 12.7, 12.7], "optB88-vdW": [12.9, 12.8, 12.8, 12.8], "spread": [0.6, 0.4, 0.4, 0.3]}}, "log10_rate_per_site_per_second_if_it_were_the_only_reaction": {"r²SCAN+rVV10": [4.4, 4.3, 4.3, 4.2], "rev-vdW-DF2": [4.4, 4.3, 4.3, 4.0], "optB88-vdW": [4.4, 4.3, 4.0, 2.9], "spread": [0.0, 0.0, 0.3, 1.3]}}]}, "run_times": ["placing of the adsorbate's starts, by geometry alone: 3 s on 4 vCPUs (AMD EPYC).", "relaxations with a learned potential, and not DFT, 2 runs (86 atoms): 1 to 35 s each on one shared H100.", "anneals by molecular dynamics, and relaxations with a learned potential, and not DFT, 3 runs (86 atoms): 26 to 54 s each on one shared H100.", "search for poses with the learned potential PET-MAD-S 1.6.0 and D3 (86 atoms): 939 s on 16 vCPUs (AMD EPYC).", "r²SCAN+rVV10 relaxation, with the learned potential PET-MAD choosing the steps, 8 runs (64 to 86 atoms): 89 to 1,040 s each on 16 vCPUs (AMD EPYC, Intel Xeon).", "r²SCAN+rVV10 single point, with a search for lower electronic states, 13 runs (64 to 86 atoms): 486 to 2,088 s each on 16 vCPUs (AMD EPYC, Intel Xeon).", "r²SCAN+rVV10 relaxation of a molecule in the DFT code, with the learned potential PET-MAD choosing the steps (22 atoms): 40 s on 8 vCPUs (AMD EPYC).", "r²SCAN+rVV10 single point of a molecule in the DFT code, with a search for lower electronic states (22 atoms): 35 s on 8 vCPUs (AMD EPYC).", "search for the step's paths with the learned potential PET-MAD and D3(BJ), 2 runs (86 atoms): 1,478 to 2,248 s each on 16 vCPUs (AMD EPYC).", "r²SCAN+rVV10 search for saddles and their ends in the DFT code, with the learned potential PET-MAD choosing the steps, 2 runs (86 atoms): 13,811 to 15,979 s each on 32 vCPUs (Intel Xeon).", "rev-vdW-DF2 single point of a molecule in the DFT code, with a search for lower electronic states (22 atoms): 35 s on 8 vCPUs (AMD EPYC).", "optB88-vdW single point of a molecule in the DFT code, with a search for lower electronic states (22 atoms): 35 s on 8 vCPUs (AMD EPYC).", "RPBE single point of a molecule in the DFT code, with a search for lower electronic states (22 atoms): 47 s on 8 vCPUs (Intel Xeon).", "rev-vdW-DF2 single point, with a search for lower electronic states, 3 runs (64 to 86 atoms): 253 to 822 s each on 16 vCPUs (AMD EPYC).", "optB88-vdW single point, with a search for lower electronic states, 3 runs (64 to 86 atoms): 289 to 339 s each on 16 vCPUs (AMD EPYC).", "RPBE single point, with a search for lower electronic states, 3 runs (64 to 86 atoms): 242 to 362 s each on 16 vCPUs (AMD EPYC).", "rev-vdW-DF2 single points on 5 structures in the DFT code, with a search for lower electronic states (86 atoms): 3,189 s on 16 vCPUs (Intel Xeon).", "optB88-vdW single points on 5 structures in the DFT code, with a search for lower electronic states (86 atoms): 2,003 s on 16 vCPUs (Intel Xeon).", "RPBE single points on 5 structures in the DFT code, with a search for lower electronic states (86 atoms): 1,420 s on 16 vCPUs (AMD EPYC).", "rev-vdW-DF2 single points on 3 structures in the DFT code, with a search for lower electronic states (86 atoms): 1,350 s on 16 vCPUs (AMD EPYC).", "optB88-vdW single points on 3 structures in the DFT code, with a search for lower electronic states (86 atoms): 1,368 s on 16 vCPUs (AMD EPYC).", "RPBE single points on 3 structures in the DFT code, with a search for lower electronic states (86 atoms): 1,612 s on 16 vCPUs (Intel Xeon).", "r²SCAN+rVV10 force constants by finite differences in the DFT code, 8 runs (86 atoms): 2,576 to 9,541 s each on 16 vCPUs (AMD EPYC, Intel Xeon).", "r²SCAN+rVV10 force constants by finite differences in the DFT code (22 atoms): 3,527 s on 8 vCPUs (Intel Xeon)."]}